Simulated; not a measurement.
{"formula": "SbI3", "space_group": "R-3", "property": "point defect", "of": {"defect": "Te on I's site"}, "method": {"name": "r²SCAN+rVV10 supercell at one k-point, searched from several starting structures in PBEsol, corrected for its size, and set against HSE06's band edges", "program": "VASP 6.6.1, with our DFT code for the band edges and the permittivity, and pydefect 0.10.1 for the correction", "known_error": "Twenty-four acceptors' levels were 0.26 eV from measured ones on average, and mostly too deep, and localised holes were up to 0.8 eV too deep; formation energies were 0.5 eV off for Schottky and Frenkel pairs, nearly all in halides, and a like calculation of neutral oxygen vacancies was 0.8 eV off."}, "notes": ["Charges from +3 to −1 were calculated, in a supercell of 48 atoms whose images lie 13.3 Å apart. There, at one mean-value k-point, away from Γ, VASP relaxed 20 defect structures with PBEsol, and then, with r²SCAN+rVV10, the best at each charge that the defect held. A relaxation stops, often at its first step in the second functional, once it is predicted to gain under 4 meV more in the first or 8 meV in the second, and that gain is counted. One that runs out of steps may have up to 50 meV left. The size correction (after Kumagai and Oba) uses a static permittivity of 7 to 22 by axis.", "The remaining notes are on the crystal's structure and ground state.", "The gap of a halide in r²SCAN+rVV10 is typically 25 to 35% too narrow, by our tests.", "With spin–orbit coupling a gap in r²SCAN+rVV10 is usually too narrow, so it needn't be nearer the real one than the gap without."], "caution": "Some of these results are doubtful; see the notes after them.", "structure": {"cell": {"a": 7.424, "c": 20.703}, "sites": [["Sb", "6c", 0, 0, 0.1683], ["I", "18f", 0.0058, 0.3366, 0.919]], "relaxed_in": "r²SCAN+rVV10", "starting_structure": "a measured one from the Crystallography Open Database"}, "values": {"host_band_gap_eV": 2.61, "stable_charges": [3, 0, -1], "further_charges_may_be_stable": true, "transition_levels": [{"charges": "+3/0", "above_valence_band_eV": null, "below_conduction_band_eV": null}, {"charges": "0/-1", "above_valence_band_eV": 0.73, "below_conduction_band_eV": 1.88, "kind": "hole localised at the defect"}], "formation_energy_with_fermi_level_at_valence_band_top_eV": {"+3": 0.24, "+2": 0.68, "+1": 0.72, "0": 0.83, "-1": 1.56}, "formation_energy_with_fermi_level_in_mid_gap_eV": 0.26, "growth_for_these_energies": {"chemical_potentials_from_elements_at_0_K_eV": {"Te": -0.3, "I": -0.49}, "in_equilibrium_with": ["elemental Sb", "solid SbTeI from the Materials Project"]}, "unpaired_electrons": {"+3": 0, "0": 1, "-1": 0}, "capture_of_a_carrier": {"charge_before": 0, "captures": "electron", "zero_phonon_line_eV": 1.88, "relaxation_energy_eV": 0.45, "mean_phonon_energy_meV": 16, "huang_rhys_factor": 28.6, "classical_barrier_to_nonradiative_capture_eV": 1.13, "emission_peak_if_radiative_eV": 1.43, "emission_width_at_300_K_eV": 0.37}}, "ground_state": {"method": "r²SCAN+rVV10", "program": "our DFT code", "energy_above_hull_meV_per_atom": 0, "magnetic_order": "none"}, "notes_on_the_results": {"notes": ["Aligned by the mean electrostatic potential, HSE06's valence-band top lies 0.23 eV below r²SCAN+rVV10's, and its conduction-band bottom 0.14 eV above r²SCAN+rVV10's, whose gap is 2.25 eV with the supercell's settings. These values leave out spin–orbit coupling, which narrows the ground state's gap by 0.41 eV. Unless it is said below, a deep level stays put while those edges move, so its depth changes by that edge's shift.", "The level (+3/0) isn't settled, since if the localised hole comes out too deep, it comes out too near the valence band. The crossing (+3/−1) doesn't depend on that, and lies 0.33 eV above the valence-band top. At the level (0/−1) the hole is localised on a single Te (one with 2 Sb neighbours). Its energy is taken from the orbital that it empties, in the distorted cell with that orbital filled, since r²SCAN would spread it out, and moves with the valence-band top from r²SCAN to HSE06.", "At a charge of −1, it has 2 Sb at 2.81 to 2.83 Å, where I had 2 Sb at 3.00 to 3.07 Å. At a charge of +3, it has 4 I at 2.84 to 3.20 Å and 1 Sb at 3.29 Å, where I had 2 Sb at 3.00 to 3.07 Å (of which 1 Sb is now 4.06 Å away), and lies 2.2 Å off the site, and one I atom has moved 3.0 Å towards the defect's site. At a charge of 0 the defect has the localised hole. 72% of its orbital is on one Te, with 6% on one I nearby. The Te's 2 bonds to Sb, of 2.81 to 2.83 Å, lengthen by between 0.13 and 0.16 Å.", "At a charge of +1 it or the atoms near it can rearrange, but the best such structure that was found misses being stable by 0.09 eV where it comes nearest: it has 2 I at 2.96 to 3.21 Å and 2 Sb at 3.11 to 3.20 Å, where I had 2 Sb at 3.00 to 3.07 Å, and lies 0.7 Å off the site, and 2 I atoms have moved 1.1 Å towards the defect's site.", "By these energies the crystal can't form from I₂ at 1000 K and 1 bar (−1.06 eV for I), so the growth that needs the least of that gas is taken, whether or not it is the best.", "At a charge of 0 the defect can capture an electron from the conduction-band bottom, which frees 1.88 eV. The atoms then move, by 5.1 amu^½ Å in mass-weighted distance, and give 0.45 eV to phonons, so the emission peaks at 1.43 eV. Of that relaxation, 0.14 eV is the correction for the cell's size, mostly for the ions' polarisation beyond it. The motion and its forces are only those within the cell. By the forces that set off that motion, the phonons' mean energy is 16 meV, and so the Huang–Rhys factor is 29. That makes the band 0.20 eV wide at half its height in the cold, and 0.37 eV at 300 K. The two states' parabolas cross 1.1 eV up, which is the classical barrier to capture without light. Any error in HSE06's gap passes into these energies. Stiff modes rule the phonons' mean energy, so the Huang–Rhys factor is a lower bound. The electron is taken from its band's edge, though by this method it first traps itself in this crystal, by 0.41 eV, which would lower the zero-phonon line by as much. In our tests in GaN, this method's emission peaks were 0.15 to 0.9 eV too low.", "Whether the perfect crystal traps a hole as deeply isn't known.", "These numbers aren't settled, and are only for information. Counted from the valence-band top, the runs put the level (+3/0) at 0.20 eV.", "With the Fermi level less than 1.05 eV below the conduction-band bottom its energy is below zero, so it would form until it had pushed the Fermi level back.", "At a charge of +3 it has moved so far that it is really an interstitial beside a vacancy. Only the nearest neighbours are listed, so longer bonds may be left out. HSE06 often makes so wide a gap too narrow, by a few tenths of an eV or, in the widest, by over 2 eV, so levels may lie further from one edge or both than is given, and one just inside the true gap may be missed. The edges' error also passes into the formation energies of charged states, and of those with a shallow or localised carrier."]}, "run_times": {"this_property": ["Our DFT code, r²SCAN single point, 2 runs (8 atoms): 9 s (3×3×3 k-mesh) and 13 s (5×5×5 k-mesh) on 4 vCPUs (AMD EPYC).", "Our DFT code, r²SCAN single point with band energies, 3 runs (8 atoms, 3×3×3 k-mesh): from 11 s (bands at 15 k-points) to 17 s (bands at 51 k-points) on 4 vCPUs (AMD EPYC), summing to 43 s.", "Our DFT code, HSE06 single point with band energies (8 atoms, 3×3×3 k-mesh, bands at 6 k-points): 50 s on 16 vCPUs (AMD EPYC).", "Our DFT code, r²SCAN single point with band energies (8 atoms, 4×4×4 k-mesh, bands at 4 k-points): 12 s on 4 vCPUs (AMD EPYC).", "Our DFT code, r²SCAN DFPT Γ-point phonons, permittivity and Born charges with their ground state (8 atoms, 4×4×4 k-mesh, further k-points of its own for the field's response): 23 s on 16 vCPUs (AMD EPYC).", "pydefect, finite-size charge corrections, 31 runs: 2 to 3 s each on 4 vCPUs (Intel Xeon), summing to 65 s.", "Its runs, timed or not, include those on the perfect crystal, and any on an element, but not those behind its hull of competing phases."]}}